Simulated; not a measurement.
{"formula": "Ag4Mo2O9", "space_group": "P-1", "property": "magnetic ground state among collinear orders", "method": {"name": "r²SCAN", "program": "dft", "known_error": "On oxides and halides that come out as metals without a U in our tests, it told rightly whether a magnet has a net moment or is an antiferromagnet in 25 of 44, and gave moments to 32 of 38 that have no magnetic order. Its competing phases and elements may have used any of our builds. Put on one zero, their energies agreed within 0.13 meV per atom in nine of ten, but about one magnetic run in fifty ended in another state."}, "notes": ["The moments are spins alone, and a site's is that within a sphere whose radius is about 0.4 of its atom's shortest bond.", "A label such as Ag4 counts that element's sites, in the structure's order.", "Without a U, r²SCAN can turn an insulating oxide or halide with moments into a metal.", "r²SCAN can give a metal moments that are too large, or that the real one lacks, and can choose the wrong order."], "caution": "Some of these results are doubtful; see the notes after them.", "values": {"magnetic_order": "ferromagnetic", "kind_of_order_is_decided_in_this_method": false, "net_moment_μB_per_formula_unit": 0.3, "magnetisation_T": 0.018, "site_moments_μB": {"Ag4": 0.16, "O1": 0.07, "O5": 0.04, "O7": 0.04}, "spin_polarisation_at_fermi_level_percent": -12, "list_of_orders": [{"order": "parallel spins", "energy_meV_per_magnetic_atom": 0}, {"order": "spins opposed in none of the Ag4–Ag4 pairs at 3.12 Å and all at 14.69 Å", "energy_meV_per_magnetic_atom": 0.2}, {"order": "spins opposed in all of the Ag4–Ag4 pairs at 3.12 Å and none at 14.69 Å", "energy_meV_per_magnetic_atom": 1.7}, {"order": "no moments", "energy_meV_per_magnetic_atom": 9.9}]}, "structure": {"cell": {"a": 5.434, "b": 5.47, "c": 14.694, "alpha": 92.82, "beta": 90.2, "gamma": 115.41}, "sites": [["Ag", "2i", 0.1478, 0.3778, 0.2504], ["Ag", "2i", 0.1456, 0.3265, 0.5035], ["Ag", "2i", 0.1412, 0.3368, 0.7503], ["Ag", "2i", 0.1693, 0.3309, 0.0004], ["Mo", "2i", 0.4815, 0.9924, 0.1399], ["Mo", "2i", 0.4926, 0.0156, 0.3605], ["O", "2i", 0.1945, 0.7025, 0.0898], ["O", "2i", 0.214, 0.7358, 0.4043], ["O", "2i", 0.2275, 0.0215, 0.2497], ["O", "2i", 0.2098, 0.9866, 0.5919], ["O", "2i", 0.2257, 0.0192, 0.9082], ["O", "2i", 0.283, 0.7648, 0.7487], ["O", "2i", 0.4724, 0.2796, 0.0927], ["O", "2i", 0.4866, 0.3122, 0.4139], ["O", "2i", 0.5039, 0.7467, 0.2482]], "relaxed_in": "r²SCAN", "starting_structure": "a calculated one from the Alexandria database"}, "ground_state": {"method": "r²SCAN", "program": "dft", "energy_above_hull_meV_per_atom": 51}, "notes_on_the_results": {"notes": ["By their coarse meshes of k-points, the list's energies can be several meV off.", "The polarisation is averaged over about 0.1 eV, and is negative since it favours the minority spin.", "The magnetic order is undecided, since the lowest states are too close to rank with confidence. One of them has opposed spins and no net moment, and the values are for another.", "This is the lowest state found from 15 collinear starts. The list's distances and energies, per magnetic atom, are from rougher runs with fewer k-points, on the structure relaxed from parallel spins. With the full k-points, and relaxed only where that promised a gain, the best other state lies 0.1 meV per magnetic atom higher. The atoms that count as magnetic here are 1/4 of the Ag.", "The ground state's Fermi level lies about 0.8 eV below a gap of about 1.2 eV, with 4 holes between them for every 30 atoms."]}}